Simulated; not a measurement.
{"formula": "CsKEu2Sb2", "space_group": "P4mm", "property": "Mössbauer parameters", "of": {"nucleus": "121Sb"}, "method": {"name": "r²SCAN+rVV10", "program": "dft", "known_error": "In our tests its isomer shifts missed 16 measured ones by 0.5 mm/s on average, and its quadrupole couplings missed 83 measured ones of various elements, three of them Sb's, by 10% in the median."}, "notes": ["The parameters are for atoms at rest. Velocities are for the γ ray of 37.13 keV. The coupling is eQVzz, for the ground level's tabulated quadrupole moment Q of −543 mb (Stone, IAEA, INDC(NDS)-0833, 2021). A site's number counts its element's sites in the structure's order.", "The hyperfine field rests on the calculated magnetic order, leaves out its orbital and dipolar parts, and isn't given as a value. At Sb in Pd₂MnSb it was 15% too large (Phys. Rev. C 13, OSTI 7362589).", "The isomer shift is against InSb, from the density at the nucleus by a straight line that is fitted to the measured shifts of 16 sites. In our tests that line put InSb itself at +0.47 mm/s, and not at zero. How well it ranks similar crystals hasn't been tested.", "Spin–orbit coupling is left out, which can move the gradients at and beside Eu and Sb. In our tests it moved some heavy elements' by next to nothing, and Bi's in Bi₂Se₃ by over half.", "The gradients are those of the magnetic state, whose order, uneven filling of the orbitals or slight distortion can give a site a gradient or an asymmetry that the structure's symmetry forbids.", "The remaining notes are on the crystal's structure and ground state.", "r²SCAN can make the volume of a compound of divalent Eu 5% too small.", "r²SCAN puts europium's filled 4f states too high, so the real gap may be much wider than r²SCAN's.", "With spin–orbit coupling a gap in r²SCAN+rVV10 is usually too narrow, so it needn't be nearer the real one than the gap without.", "r²SCAN+rVV10 can choose the wrong magnetic order, or give one to a crystal that really has none."], "caution": "The crystal's structure or ground state is in some doubt; see the notes after the results.", "structure": {"cell": {"a": 5.492, "c": 8.601}, "sites": [["Cs", "1a", 0, 0, 0], ["K", "1b", 0.5, 0.5, 0.2618], ["Eu", "2c", 0.5, 0, 0.6328], ["Sb", "1a", 0, 0, 0.4321], ["Sb", "1b", 0.5, 0.5, 0.8379]], "relaxed_in": "r²SCAN+rVV10", "starting_structure": "a calculated one from the Open Quantum Materials Database"}, "values": {"sites": {"Sb1": {"isomer_shift_mm_per_s": 1.1, "quadrupole_coupling_mm_per_s": -1.41, "Vzz_1e21_V_per_m2": 3.23, "asymmetry": 0, "Vzz_axis": "along c", "contact_hyperfine_field_T": null}, "Sb2": {"isomer_shift_mm_per_s": 1.27, "quadrupole_coupling_mm_per_s": -3.0, "Vzz_1e21_V_per_m2": 6.84, "asymmetry": 0, "Vzz_axis": "along c (towards a neighbouring K)", "contact_hyperfine_field_T": null}}, "mean_isomer_shift_mm_per_s": 1.18}, "ground_state": {"method": "r²SCAN+rVV10", "program": "dft", "energy_above_hull_meV_per_atom": 45, "magnetic_order": "ferromagnetic", "kind_of_order_is_decided_in_this_method": false}, "notes_on_the_results": {"notes": ["At Sb1 the calculation gives a contact hyperfine field of −11.8 T, counted as positive along the crystal's net spin moment.", "At Sb2 the calculation gives a contact hyperfine field of −11.8 T, counted as positive along the crystal's net spin moment.", "By Löwdin's projections, Sb1's valence shell holds 1.54 s and 4.09 p electrons, of which the p orbital along the axis of Vzz holds 1.31 electrons, and the two across it 1.39 each on average; Sb2's valence shell holds 1.54 s and 4.07 p electrons, of which the p orbital along the axis of Vzz holds 1.35 electrons, and the two across it 1.36 each on average. These counts move charge from anions to cations, so they compare only between sites with like neighbours, and to about 0.03 electron. In our tests an imbalance of under 0.2 electron followed the gradient poorly. In a few test crystals an s electron was worth about −19 mm/s of shift, and a p electron +1.", "The remaining notes are on the crystal's structure and ground state.", "The magnetic order is undecided, since the lowest states are too close to rank with confidence.", "The gap depends on the order: in r²SCAN+rVV10 and on the same k-points, another state, with opposed spins and no net moment, has a gap that is 0.11 eV wider."]}, "run_times": {"this_property": ["r²SCAN+rVV10 single point with electric field gradients (6 atoms, 256 k-points, spin-polarised): 2.2 min on 4 vCPUs (Intel Xeon).", "r²SCAN+rVV10 single point (6 atoms, 256 k-points, spin-polarised): 4.5 min on 4 vCPUs (Intel Xeon).", "Together these used 27 vCPU-minutes."]}}